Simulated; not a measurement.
{"formula": "Sr2(CN2)ICl", "space_group": "Cm", "property": "Bader charges", "method": {"name": "r²SCAN, with Bader's analysis of the density", "program": "our DFT code", "known_error": "In our tests on over 100 crystals, our DFT code's and VASP's mean charges of an element differed by 0.01 e in the median, and by about 0.3 e at most, in perchlorates, where our DFT code's match a calculation with all the electrons."}, "notes": ["A Bader charge is not an oxidation state: in a salt it's usually smaller, and in an alloy it also counts how the atoms share the space.", "Our own script averages the atoms' charges, and gives any maximum of the density on a bond between two like atoms of a non-metal or metalloid to those atoms.", "The values leave out spin–orbit coupling.", "The remaining notes are on the crystal's structure and ground state.", "The gap in r²SCAN is typically 20 to 30% too narrow, by our tests."], "structure": {"cell": {"a": 9.608, "b": 4.33, "c": 8.519, "beta": 96.26}, "sites": [["Sr", "2a", 0, 0, 0], ["Sr", "2a", 0.3714, 0, 0.6154], ["C", "2a", 0.683, 0, 0.8189], ["N", "2a", 0.5655, 0, 0.8638], ["N", "2a", 0.8002, 0, 0.7742], ["I", "2a", 0.3195, 0, 0.1997], ["Cl", "2a", 0.0616, 0, 0.5308]], "relaxed_in": "r²SCAN", "starting_structure": "a calculated one from the Open Quantum Materials Database"}, "values": {"mean_charges_e": {"Sr": 1.62, "C": 1.71, "N": -1.67, "I": -0.78, "Cl": -0.84}, "mean_basin_volumes_Å3": {"Sr": 19.4, "C": 7.0, "N": 19.0, "I": 54.4, "Cl": 35.1}}, "ground_state": {"method": "r²SCAN", "program": "our DFT code", "energy_above_hull_meV_per_atom": 15, "magnetic_order": "none"}, "run_times": {"this_property": ["Our DFT code, r²SCAN single point with Bader charges (7 atoms, 243 k-points): 21 s on 4 vCPUs (Intel Xeon)."]}}